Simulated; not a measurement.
{"material": "amorphous Ta₃₆Al₃₅Hf₂₉ oxide", "nominal_atomic_percent": {"Al": 11.65, "Hf": 9.65, "O": 66.72, "Ta": 11.98}, "how_its_cells_were_made": "The learned potential PET-MAD-S 1.6 cooled 6 melts of about 102 atoms (starting temperature 4200 to 4500 K) at 92 to 99 K/ps, with its pressure corrected to DFT's, to 45% of their starting temperature, and then to 300 K in a few ps. VASP, in r²SCAN+rVV10 without spin, then relaxed each glass's atoms and volume at 0 K. Springs kept the hot anions from pairing. So fast a quench leaves more disorder than a real glass has, and the composition may really crystallise or unmix.", "cell": "Number 3 of 6. One cell's values scatter about the glass's.", "atoms_in_the_cell": {"Al": 12, "Hf": 9, "O": 66, "Ta": 12}, "structure": {"method": "A learned potential's quench, last relaxed in r²SCAN+rVV10 by our DFT code.", "cubic_cell_side_angstrom": 10.695, "positions_angstrom": {"Al": [[4.74, 7.66, 0.11], [6.78, 1.1, 2.14], [3.32, 4.53, 1.29], [7.14, 9.07, 1.6], [9.98, 7.91, 0.42], [9.98, 9.26, 4.84], [1.02, 8.19, 7.27], [0.17, 0.19, 7.66], [1.14, 2.42, 1.89], [8.46, 0.71, 8.55], [4.53, 2.21, 1.21], [6.07, 10.51, 10.08]], "Hf": [[6.66, 3.65, 3.84], [2.24, 10.11, 5.11], [1.75, 6.49, 10.4], [9.58, 0.72, 0.58], [10.51, 5.54, 8.16], [2.82, 10.32, 9.23], [7.78, 6.34, 2.34], [4.3, 3.67, 6.64], [0.43, 5.46, 2.95]], "O": [[0.72, 4.07, 7.12], [5.19, 6.69, 8.96], [1.82, 6.79, 8.31], [10.49, 2.75, 0.7], [9.18, 0.35, 7.03], [7.56, 5.55, 4.35], [0.93, 7.65, 1.28], [10.46, 4.95, 4.88], [5.59, 1.01, 0.58], [0.76, 3.39, 3.31], [0.67, 9.2, 3.75], [3.96, 5.84, 6.59], [9.81, 2.37, 5.39], [5.18, 4.36, 4.95], [4.7, 1.81, 6.42], [4.88, 0.02, 8.8], [1.66, 5.11, 1.34], [6.57, 7.88, 2.85], [2.56, 10.06, 0.56], [8.64, 5.37, 7.08], [0.59, 0.72, 1.95], [4.52, 7.33, 4.44], [9.39, 3.9, 9.07], [7.78, 10.46, 9.76], [9.05, 10.59, 4.33], [1.7, 1.32, 4.81], [6.79, 0.25, 6.23], [7.34, 4.52, 9.93], [10.41, 9.59, 0.56], [7.46, 2.09, 8.43], [7.4, 3.15, 6.0], [7.47, 4.34, 2.05], [5.97, 8.96, 0.2], [9.59, 6.75, 3.36], [4.13, 5.03, 2.75], [2.85, 2.69, 1.54], [1.13, 4.64, 9.6], [0.97, 1.74, 7.22], [4.67, 3.7, 0.25], [4.05, 8.0, 1.73], [5.79, 4.31, 8.04], [4.36, 10.01, 5.0], [2.53, 8.22, 6.34], [8.78, 8.1, 5.33], [8.4, 7.85, 1.09], [10.07, 0.93, 9.28], [2.91, 9.77, 3.12], [9.6, 5.32, 1.27], [5.52, 2.42, 2.64], [8.03, 2.17, 0.85], [1.95, 6.27, 3.91], [7.58, 1.84, 3.69], [3.4, 8.27, 9.58], [3.66, 5.9, 0.04], [10.38, 6.91, 9.75], [5.88, 10.24, 2.7], [2.67, 3.96, 5.34], [10.54, 6.98, 6.72], [1.03, 9.53, 8.56], [2.98, 10.61, 7.11], [5.06, 8.65, 7.15], [2.07, 1.44, 9.67], [6.11, 6.3, 0.67], [8.08, 10.57, 1.69], [3.17, 3.48, 8.3], [0.41, 9.67, 6.21]], "Ta": [[8.29, 1.17, 5.38], [0.88, 2.98, 5.36], [3.8, 7.39, 7.62], [1.49, 2.95, 8.69], [9.11, 6.27, 5.31], [4.97, 10.64, 6.73], [4.73, 8.83, 3.25], [7.62, 3.81, 7.82], [8.82, 3.83, 0.4], [5.54, 5.16, 10.01], [1.35, 9.58, 1.87], [3.64, 5.67, 4.43]]}}, "density": {"method": "The volume that VASP's r²SCAN+rVV10 gave after the learned potential's quench.", "known_error": "It was 4% from the measured density (root mean square) in 45 oxide glasses and dense films.", "g_per_cm3": 7.0}, "thermal_conductivity": {"method": "Calculated by the harmonic theory of Allen and Feldman, in r²SCAN+rVV10 without spin, by our plane-wave PAW DFT code. That relaxed the cell's atoms again at its volume, to 0.003 eV/Å, and found its force constants by perturbation theory, at 500 eV and Γ. They were interpolated to 4×4×4 wavevectors, with the long-ranged forces of the Born charges. A mode's diffusivity sums its couplings to the others by the heat flux, and we gave that sum's delta function a Gaussian's standard deviation of 1.2 meV, which is four spacings of the lower half of the modes. The modes have Bose–Einstein statistics, and the structure is frozen at every temperature. Anharmonicity, the long free paths of sound waves, any electrons' heat and a film's interfaces are left out.", "known_error": "It usually reads low, and it failed its check on films. For about 55 bulk oxide glasses at room temperature, it gave a median 0.8 of the measured value, and 0.65 to 1.1 for eight in ten. About a quarter of those were measured as diffusivities, which we multiplied by our own heat capacities. For 19 oxide and nitride films the median was 0.8 too, but that range was 0.5 to 1.6, and it predicted the changes between one laboratory's films no better than assuming none. In–Zn and In–Ga–Zn oxides read 0.45 to 0.75, and no oxide of Hf or Zr could be checked. Other temperatures are nearly unchecked, and the cold values can be much lower still, as Si₃N₄'s was at 100 K.", "at_300_k_w_per_m_k": 0.844, "along_x_y_and_z_at_300_k_w_per_m_k": [0.86, 0.903, 0.768], "by_temperature_w_per_m_k": {"100 K": 0.373, "150 K": 0.545, "200 K": 0.676, "250 K": 0.773, "300 K": 0.844, "400 K": 0.935, "500 K": 0.988, "600 K": 1.02}}, "dielectric_response": {"method": "Perturbation theory in r²SCAN+rVV10 by our DFT code, on a shifted 2×2×2 mesh, with the ions' part from the harmonic modes at Γ. One soft mode can dominate that part in a cell.", "known_error": "These weren't themselves checked against measurements. In 356 oxide cells both constants were a median 2% above those of a method in VASP, whose static constant erred by about 25% against measured oxides. That one was 1.6 to 1.8 times too high for five of nine films with much La or Zr, and only 0.4 to 0.6 of the four highest measured constants, those of Nb₂O₅, SrTa₂O₆, LaLuO₃ and a bismuth borate.", "electronic_dielectric_constant": 3.92, "static_dielectric_constant": 16.1, "mean_born_charges_e": {"Al": 3.03, "Hf": 4.99, "O": -2.33, "Ta": 6.01}}, "run_times": ["r²SCAN+rVV10 relaxation, perturbation theory with a field and Allen–Feldman sums in our DFT code (99 atoms): 559 s on 16 vCPUs (AMD EPYC)."]}